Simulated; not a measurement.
{"material": "Al₀.₄₃₇₅Ga₀.₅₆₂₅N/AlN on Al₀.₆₂₅Ga₀.₃₇₅N(0001)", "family": "junctions of wurtzite nitrides and oxides", "design": {"substrate": "Al0.625Ga0.375N", "face": "0001", "first": "Al0.4375Ga0.5625N", "second": "AlN"}, "junction": "Al₀.₄₃₇₅Ga₀.₅₆₂₅N/AlN on Al₀.₆₂₅Ga₀.₃₇₅N(0001)", "substrate": "Al0.625Ga0.375N", "face": "0001", "method": "VASP. Each layer is strained to the substrate's lattice and relaxed in r²SCAN+rVV10. Its band edges are HSE06's, plus the shift that spin–orbit coupling gives the valence edge in r²SCAN. A superlattice of the two, relaxed in r²SCAN, lines them up. An alloy's conduction edge is the centre of its lowest unfolded valley.", "check_against_measurements": {"summary": "Against ten measured wurtzite junctions, all with GaN or ZnO as one side, changes in the barrier for holes were worse than predicting none. That comes from ScAlN on GaN, which missed a second-hand value (Jin et al., 2020, as quoted by Lonergan et al., 2026) by 0.79 eV. Our DFT code gives the same barrier within 0.01, and the cause is unchecked. Scandium was left out of these rules after that was seen. The other nine missed by 0.07 on average, where their measured barriers average only 0.11 and none is over 0.25, so they miss the bar too. Of four barriers for electrons, two came out at about half the measured value, and one at over twice it. Larger barriers are unchecked, and the gaps weren't scored.", "properties": {"barrier for electrons": {"bar": "missed, with only four measured junctions against the six needed, which were 0.18 eV off on barriers that average 0.33", "least_change_taken_as_resolved": "0.35 eV"}, "barrier for holes": {"bar": "missed, with an error in a change of 0.25 eV, or 0.09 without one junction with scandium, where predicting no change has 0.17 and the bar is half of that", "least_change_taken_as_resolved": "0.35 eV"}}, "failed": {"barrier for holes, counting one junction with scandium, which was then left out of the family": "an error in a change of 0.25 eV, against a bar of 0.09 and 0.17 for predicting no change"}}, "limits": "The atoms are at rest and the interfaces abrupt. Each layer is taken as coherent and uniform, whether or not it could be grown so. This method's gaps are mostly too small, by up to about 0.3 eV in cubic III–V compounds, 0.5 in cubic II–VI ones and 0.9 in ZnO, so it can close a narrow gap that is really open. On this polar face the layers' polarisation gives them fields. The barriers are the steps at the interfaces, without those. An alloy's small cell can split its top valence bands without any strain, which lifts its valence edge. The small cell also mixes the valleys, so the conduction edge can lie 0.3 eV above the cell's lowest level, and is then uncertain by about 0.1. The line-up is the mean over two cuts of the alloy's cell, of which the first is shown.", "definition": "A barrier is the step in energy that a carrier meets in passing from the first layer into the second, as the mean of the superlattice's two interfaces. For electrons it is the second layer's conduction edge less the first's, and for holes the first layer's valence edge less the second's.", "barriers_eV": {"HSE06": {"electrons": 0.877, "holes": 0.334}, "HSE06 with spin–orbit coupling": {"electrons": 0.877, "holes": 0.334}}, "alignment_as_calculated": "of type I, with both carriers in the first layer, though its smaller barrier is near enough to zero for the method's error to change the type", "fields_along_0001_in_the_superlattices_layers_MV_per_cm": [-3.7, 3.7], "first_layer": {"material": "Al0.4375Ga0.5625N", "cell": "one special quasirandom structure of 32 atoms", "unstrained_a_by_Vegards_law_A": 3.147, "mean_strain_in_plane_percent": -0.48, "strain_along_growth_axis_percent": 0.39, "mean_tensile_stress_in_plane_GPa": -2.0, "mean_bond_lengths_A": {"Al–N": 1.889, "Ga–N": 1.94}, "band_gap_eV": {"HSE06": 4.214, "HSE06 with spin–orbit coupling": 4.214}, "HSE06_valleys_above_conduction_edge_eV": {"Γ": [0.0], "U": [1.52, 1.52, 1.52], "K": [2.02], "M": [2.42, 2.4, 2.42]}, "r2SCAN_splitting_of_top_two_valence_bands_by_strain_and_the_cells_low_symmetry_eV": 0.019, "structure_before_relaxing": {"cell_A": [[6.264, 0.0, 0.0], [-3.132, 5.425, 0.0], [0.0, 0.0, 10.207]], "symbols": ["Al", "N", "Al", "N", "Ga", "N", "Ga", "N", "Al", "N", "Al", "N", "Ga", "N", "Ga", "N", "Ga", "N", "Ga", "N", "Al", "N", "Ga", "N", "Ga", "N", "Al", "N", "Ga", "N", "Al", "N"], "positions_A": [[0.0, 1.808, 1.276], [0.0, 1.808, 3.19], [1.566, 0.904, 3.828], [1.566, 0.904, 0.638], [0.0, 1.808, 6.38], [0.0, 1.808, 8.293], [1.566, 0.904, 8.931], [1.566, 0.904, 5.742], [-1.566, 4.521, 1.276], [-1.566, 4.521, 3.19], [0.0, 3.617, 3.828], [0.0, 3.617, 0.638], [-1.566, 4.521, 6.38], [-1.566, 4.521, 8.293], [0.0, 3.617, 8.931], [0.0, 3.617, 5.742], [3.132, 1.808, 1.276], [3.132, 1.808, 3.19], [4.698, 0.904, 3.828], [4.698, 0.904, 0.638], [3.132, 1.808, 6.38], [3.132, 1.808, 8.293], [4.698, 0.904, 8.931], [4.698, 0.904, 5.742], [1.566, 4.521, 1.276], [1.566, 4.521, 3.19], [3.132, 3.617, 3.828], [3.132, 3.617, 0.638], [1.566, 4.521, 6.38], [1.566, 4.521, 8.293], [3.132, 3.617, 8.931], [3.132, 3.617, 5.742]]}, "structure_after_relaxing": {"cell_A": [[6.264, 0.0, 0.0], [-3.132, 5.425, 0.0], [0.0, 0.0, 10.218]], "symbols": ["Al", "N", "Al", "N", "Ga", "N", "Ga", "N", "Al", "N", "Al", "N", "Ga", "N", "Ga", "N", "Ga", "N", "Ga", "N", "Al", "N", "Ga", "N", "Ga", "N", "Al", "N", "Ga", "N", "Al", "N"], "positions_A": [[0.005, 1.809, 1.292], [0.035, 1.824, 3.186], [1.565, 0.901, 3.81], [1.533, 0.883, 0.688], [0.009, 1.812, 6.364], [0.003, 1.812, 8.302], [1.569, 0.904, 8.949], [1.602, 0.92, 5.707], [-1.572, 4.519, 1.29], [-1.572, 4.52, 3.197], [-0.006, 3.615, 3.796], [-0.036, 3.598, 0.7], [-1.567, 4.52, 6.364], [-1.599, 4.502, 8.314], [-0.007, 3.618, 8.963], [-0.002, 3.618, 5.684], [3.13, 1.817, 1.285], [3.098, 1.831, 3.229], [4.7, 0.908, 3.83], [4.731, 0.926, 0.67], [3.124, 1.813, 6.367], [3.124, 1.849, 8.27], [4.691, 0.909, 8.935], [4.664, 0.922, 5.777], [1.576, 4.516, 1.284], [1.573, 4.482, 3.234], [3.139, 3.617, 3.825], [3.172, 3.636, 0.608], [1.567, 4.509, 6.374], [1.594, 4.497, 8.33], [3.134, 3.612, 8.933], [3.134, 3.577, 5.713]]}}, "second_layer": {"material": "AlN", "cell": "four atoms", "unstrained_a_by_Vegards_law_A": 3.102, "mean_strain_in_plane_percent": 0.97, "strain_along_growth_axis_percent": -0.56, "mean_tensile_stress_in_plane_GPa": 4.6, "mean_bond_lengths_A": {"Al–N": 1.897}, "band_gap_eV": {"HSE06": 5.426, "HSE06 with spin–orbit coupling": 5.426}, "HSE06_valleys_above_conduction_edge_eV": {"Γ": [-0.0], "U": [0.81, 0.81, 0.81], "K": [0.91], "M": [1.56, 1.56, 1.56]}, "r2SCAN_splitting_of_top_two_valence_bands_eV": 0.347, "structure_before_relaxing": {"cell_A": [[3.132, 0.0, 0.0], [-1.566, 2.712, 0.0], [0.0, 0.0, 4.941]], "symbols": ["Al", "N", "Al", "N"], "positions_A": [[0.0, 1.808, 1.235], [0.0, 1.808, 3.088], [1.566, 0.904, 3.706], [1.566, 0.904, 0.618]]}, "structure_after_relaxing": {"cell_A": [[3.132, 0.0, 0.0], [-1.566, 2.712, 0.0], [0.0, 0.0, 4.942]], "symbols": ["Al", "N", "Al", "N"], "positions_A": [[0.0, 1.808, 1.212], [-0.0, 1.808, 3.112], [1.566, 0.904, 3.684], [1.566, 0.904, 0.641]]}}, "superlattice_before_relaxing": {"cell_A": [[6.264, 0.0, 0.0], [-3.132, 5.425, 0.0], [0.0, 0.0, 30.154]], "symbols": ["Al", "N", "Al", "N", "Ga", "N", "Ga", "N", "Al", "N", "Al", "N", "Ga", "N", "Ga", "N", "Ga", "N", "Ga", "N", "Al", "N", "Ga", "N", "Ga", "N", "Al", "N", "Ga", "N", "Al", "N", "Al", "N", "Al", "N", "Al", "N", "Al", "N", "Ga", "N", "Ga", "N", "Ga", "N", "Al", "N", "Al", "N", "Al", "N", "Al", "N", "Al", "N", "Al", "N", "Al", "N", "Al", "N", "Al", "N", "Al", "N", "Al", "N", "Al", "N", "Al", "N", "Al", "N", "Al", "N", "Al", "N", "Al", "N", "Al", "N", "Al", "N", "Al", "N", "Al", "N", "Al", "N", "Al", "N", "Al", "N", "Al", "N"], "positions_A": [[0.005, 1.809, 1.292], [0.035, 1.824, 3.186], [1.565, 0.901, 3.81], [1.533, 0.883, 0.688], [0.009, 1.812, 6.364], [0.003, 1.812, 8.302], [1.569, 0.904, 8.949], [1.602, 0.92, 5.707], [-1.572, 4.519, 1.29], [-1.572, 4.52, 3.197], [-0.006, 3.615, 3.796], [-0.036, 3.598, 0.7], [-1.567, 4.52, 6.364], [-1.599, 4.502, 8.314], [-0.007, 3.618, 8.963], [-0.002, 3.618, 5.684], [3.13, 1.817, 1.285], [3.098, 1.831, 3.229], [4.7, 0.908, 3.83], [4.731, 0.926, 0.67], [3.124, 1.813, 6.367], [3.124, 1.849, 8.27], [4.691, 0.909, 8.935], [4.664, 0.922, 5.777], [1.576, 4.516, 1.284], [1.573, 4.482, 3.234], [3.139, 3.617, 3.825], [3.172, 3.636, 0.608], [1.567, 4.509, 6.374], [1.594, 4.497, 8.33], [3.134, 3.612, 8.933], [3.134, 3.577, 5.713], [0.005, 1.809, 11.51], [0.035, 1.824, 13.404], [1.565, 0.901, 14.028], [1.533, 0.883, 10.906], [-1.572, 4.519, 11.508], [-1.572, 4.52, 13.415], [-0.006, 3.615, 14.014], [-0.036, 3.598, 10.918], [3.13, 1.817, 11.503], [3.098, 1.831, 13.447], [4.7, 0.908, 14.048], [4.731, 0.926, 10.888], [1.576, 4.516, 11.502], [1.573, 4.482, 13.452], [3.139, 3.617, 14.043], [3.172, 3.636, 10.826], [-0.0, 1.808, 16.539], [-0.0, 1.808, 18.439], [1.566, 0.904, 19.01], [1.566, 0.904, 15.968], [-0.0, 1.808, 21.482], [-0.0, 1.808, 23.381], [1.566, 0.904, 23.953], [1.566, 0.904, 20.91], [-0.0, 1.808, 26.424], [-0.0, 1.808, 28.324], [1.566, 0.904, 28.895], [1.566, 0.904, 25.852], [-1.566, 4.521, 16.539], [-1.566, 4.521, 18.439], [0.0, 3.617, 19.01], [0.0, 3.617, 15.968], [-1.566, 4.521, 21.482], [-1.566, 4.521, 23.381], [0.0, 3.617, 23.953], [0.0, 3.617, 20.91], [-1.566, 4.521, 26.424], [-1.566, 4.521, 28.324], [0.0, 3.617, 28.895], [0.0, 3.617, 25.852], [3.132, 1.808, 16.539], [3.132, 1.808, 18.439], [4.698, 0.904, 19.01], [4.698, 0.904, 15.968], [3.132, 1.808, 21.482], [3.132, 1.808, 23.381], [4.698, 0.904, 23.953], [4.698, 0.904, 20.91], [3.132, 1.808, 26.424], [3.132, 1.808, 28.324], [4.698, 0.904, 28.895], [4.698, 0.904, 25.852], [1.566, 4.521, 16.539], [1.566, 4.521, 18.439], [3.132, 3.617, 19.01], [3.132, 3.617, 15.968], [1.566, 4.521, 21.482], [1.566, 4.521, 23.381], [3.132, 3.617, 23.953], [3.132, 3.617, 20.91], [1.566, 4.521, 26.424], [1.566, 4.521, 28.324], [3.132, 3.617, 28.895], [3.132, 3.617, 25.852]]}, "superlattice_after_relaxing": {"cell_A": [[6.264, 0.0, 0.0], [-3.132, 5.425, 0.0], [0.0, 0.0, 30.154]], "symbols": ["Al", "N", "Al", "N", "Ga", "N", "Ga", "N", "Al", "N", "Al", "N", "Ga", "N", "Ga", "N", "Ga", "N", "Ga", "N", "Al", "N", "Ga", "N", "Ga", "N", "Al", "N", "Ga", "N", "Al", "N", "Al", "N", "Al", "N", "Al", "N", "Al", "N", "Ga", "N", "Ga", "N", "Ga", "N", "Al", "N", "Al", "N", "Al", "N", "Al", "N", "Al", "N", "Al", "N", "Al", "N", "Al", "N", "Al", "N", "Al", "N", "Al", "N", "Al", "N", "Al", "N", "Al", "N", "Al", "N", "Al", "N", "Al", "N", "Al", "N", "Al", "N", "Al", "N", "Al", "N", "Al", "N", "Al", "N", "Al", "N", "Al", "N"], "positions_A": [[0.004, 1.809, 1.276], [0.036, 1.826, 3.181], [1.565, 0.901, 3.803], [1.53, 0.881, 0.664], [0.009, 1.812, 6.358], [0.005, 1.813, 8.307], [1.571, 0.904, 8.946], [1.601, 0.922, 5.708], [-1.566, 4.522, 1.283], [-1.568, 4.522, 3.198], [-0.006, 3.615, 3.792], [-0.037, 3.597, 0.668], [-1.568, 4.521, 6.356], [-1.6, 4.504, 8.317], [-0.006, 3.62, 8.957], [-0.003, 3.618, 5.687], [3.128, 1.809, 1.277], [3.099, 1.829, 3.23], [4.701, 0.91, 3.823], [4.732, 0.923, 0.652], [3.124, 1.815, 6.36], [3.125, 1.851, 8.274], [4.692, 0.91, 8.932], [4.665, 0.924, 5.78], [1.567, 4.518, 1.281], [1.569, 4.483, 3.238], [3.14, 3.618, 3.812], [3.169, 3.638, 0.643], [1.568, 4.51, 6.365], [1.596, 4.498, 8.333], [3.135, 3.613, 8.932], [3.135, 3.577, 5.71], [0.006, 1.812, 11.508], [0.038, 1.83, 13.408], [1.563, 0.901, 14.029], [1.535, 0.884, 10.915], [-1.57, 4.52, 11.507], [-1.568, 4.52, 13.424], [-0.004, 3.615, 14.026], [-0.036, 3.599, 10.922], [3.131, 1.818, 11.506], [3.1, 1.833, 13.464], [4.707, 0.909, 14.045], [4.732, 0.928, 10.897], [1.575, 4.516, 11.5], [1.572, 4.481, 13.46], [3.14, 3.622, 14.045], [3.173, 3.637, 10.834], [0.007, 1.813, 16.535], [0.004, 1.81, 18.428], [1.567, 0.903, 19.01], [1.564, 0.903, 15.932], [-0.001, 1.807, 21.484], [-0.001, 1.807, 23.379], [1.565, 0.903, 23.961], [1.566, 0.903, 20.904], [-0.0, 1.808, 26.437], [0.0, 1.808, 28.331], [1.561, 0.9, 28.919], [1.565, 0.904, 25.855], [-1.564, 4.521, 16.525], [-1.565, 4.521, 18.423], [0.0, 3.617, 19.011], [-0.002, 3.615, 15.931], [-1.567, 4.52, 21.487], [-1.567, 4.519, 23.381], [-0.001, 3.615, 23.961], [-0.001, 3.616, 20.904], [-1.566, 4.52, 26.435], [-1.565, 4.521, 28.327], [-0.006, 3.614, 28.92], [-0.0, 3.615, 25.855], [3.126, 1.811, 16.531], [3.129, 1.809, 18.426], [4.698, 0.904, 19.003], [4.701, 0.906, 15.998], [3.132, 1.808, 21.484], [3.132, 1.807, 23.38], [4.697, 0.903, 23.964], [4.698, 0.903, 20.9], [3.13, 1.806, 26.442], [3.129, 1.805, 28.338], [4.7, 0.904, 28.913], [4.697, 0.903, 25.859], [1.566, 4.513, 16.531], [1.565, 4.516, 18.426], [3.132, 3.616, 19.008], [3.135, 3.618, 15.941], [1.566, 4.52, 21.484], [1.566, 4.52, 23.38], [3.131, 3.615, 23.964], [3.132, 3.616, 20.903], [1.563, 4.519, 26.442], [1.562, 4.518, 28.339], [3.135, 3.618, 28.909], [3.13, 3.615, 25.859]]}, "run_times": ["r²SCAN+rVV10 relaxation of a strained layer in VASP, 2 runs (4 to 32 atoms): 105 to 1,124 s each on 16 vCPUs (AMD EPYC).", "r²SCAN and HSE06 levels of a strained layer in VASP, 2 runs (4 to 32 atoms): 75 to 1,528 s each on 16 vCPUs (AMD EPYC).", "r²SCAN levels of a strained layer, without and with spin–orbit coupling, in VASP, 2 runs (4 to 32 atoms): 43 to 738 s each on 16 vCPUs (AMD EPYC, Intel Xeon).", "r²SCAN relaxation of the superlattice in VASP, 2 runs (96 atoms): 736 to 1,035 s each on 60 vCPUs (AMD EPYC)."]}